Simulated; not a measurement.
{"formula": "Yb2Si2O7", "space_group": "C2/m", "property": "lattice thermal conductivity", "of": {"temperature_K": 300}, "method": {"name": "the phonons' Boltzmann equation with three-phonon, four-phonon and isotope scattering but none by spins, and wave-like tunnelling between branches, on forces from r²SCAN", "program": "The DFT code, phono3py 4.13 and FourPhonon 1.3, with our own scripts for the force constants", "known_error": "In our test of r²SCAN near 300 K on 44 crystals that are bonded in three dimensions, it lay typically 13% above single crystals' measured values and 50% above polycrystals', and one in ten was off by a factor of 2. None of those was a metal or a magnet, or held hydrogen."}, "notes": ["The conductivity is a mean over directions, for the perfect lattice as it is at 0 K, whether or not that survives to this temperature.", "The force constants were fitted to the forces in 64 randomly displaced supercells, with Born charges found by perturbation theory with PBEsol+U, on the crystal as relaxed in that, with a U of 5.4 eV on Yb.", "The forces are those of the antiferromagnetic state that was calculated, at 0 K. Heat that the spins carry is left out, and so is their scattering of phonons. That scattering would lower the lattice's part, above all where the spins are disordered. In our test at 300 K, MnF₂, MnO and MnTe, and NiO and Fe₂O₃ with a U, came out at 0.7 to 1.4 times their measured conductivities, but Cr₂O₃ at 3.4 times.", "The strongest bonds set the cubic forces' share, which says little of a loosely held atom.", "The carriers' medians are weighted by the heat that each mode carries, and that of the free path needn't be the product of the other two. These medians follow whichever modes still carry the heat, so more scattering can raise them.", "Branches are counted from the lowest at each wavevector.", "The phonons' mesh has 770 wavevectors, and a listed mode's share of the heat is that of all its equivalent wavevectors together. The modes nearest Γ also stand for the longer waves that the mesh misses, so their shares, and those of the lowest frequencies, depend on the mesh.", "Tunnelling between branches is in the conductivity, and is left out of the shares of the heat and of the medians.", "An element's sites are numbered in the order in which the structure lists them.", "The heat capacity and the diffusivity too are the vibrations' alone.", "Wavevectors q are in the reciprocal axes of the conventional cell. After ≡ comes the shortest equivalent one.", "The values leave out spin–orbit coupling.", "The remaining notes are on the crystal's structure and ground state.", "r²SCAN binds trivalent Yb too weakly, by about 0.6 eV for each Yb atom beyond its usual error, and divalent YbCl₂ by 0.4, in our tests against measurement. It also puts Yb's filled 4f levels too high, which narrows the gap of a compound of divalent Yb or closes it.", "Beside the open 4f shell of trivalent Ce, Eu or Yb, the gap in r²SCAN usually opens at the 4f levels, and was 4 to 8 times too narrow in our tests on five oxides.", "With spin–orbit coupling a gap in r²SCAN is usually too narrow, so it needn't be nearer the real one than the gap without.", "r²SCAN can choose the wrong magnetic order, or give one to a crystal that really has none."], "caution": "Some of these results are doubtful; see the notes after them.", "structure": {"cell": {"a": 6.79, "b": 8.922, "c": 4.702, "beta": 102.25}, "sites": [["Yb", "4g", 0, 0.3084, 0], ["Si", "4i", 0.2182, 0, 0.4094], ["O", "2c", 0, 0, 0.5], ["O", "4i", 0.3836, 0, 0.7147], ["O", "8j", 0.2347, 0.1504, 0.2183]], "relaxed_in": "r²SCAN", "starting_structure": "a measured one from the Crystallography Open Database"}, "values": {"conductivity_W_per_m_K": 7.8, "conductivity_by_axis_W_per_m_K": {"a": 9.6, "b": 5.9, "c": 7.7}, "principal_conductivities_W_per_m_K": [5.9, 7.7, 9.9], "isotopically_pure_conductivity_W_per_m_K": 7.9, "conductivity_in_100_nm_grains_W_per_m_K": 4.7, "conductivity_by_axis_within_one_100_nm_grain_W_per_m_K": {"a": 6.1, "b": 3.4, "c": 4.6}, "frequency_below_which_heat_is_carried_in_100_nm_grains_cm-1": {"50%": 76, "90%": 336}, "percent_of_heat_by_the_lowest_three_branches_in_100_nm_grains": 65, "lattice_thermal_diffusivity_mm2_per_s": 3.5, "isochoric_heat_capacity_MJ_per_m3_K": 2.26, "heat_carriers": {"median_free_path_nm": 54, "median_speed_km_per_s": 3.0, "median_lifetime_ps": 14, "percent_of_heat_capacity_that_carries_half_the_heat": 0.74}, "frequency_below_which_heat_is_carried_cm-1": {"50%": 58, "90%": 173}, "percent_of_heat_by_frequency_cm-1": {"0 to 50": 44, "50 to 100": 35, "100 to 150": 9, "150 to 200": 3, "200 to 250": 1, "250 to 300": 1, "300 to 350": 2, "350 to 400": 2, "over 400": 4}, "percent_of_heat_by_branch": {"1": 31, "2": 29, "3": 18, "4": 7, "5": 2, "6": 1, "7 to 33": 12}, "modes_that_carry_the_most_heat": [{"branch": 3, "at": "q = (0, 0, 1/11)", "equivalent_wavevectors": 2, "frequency_cm-1": 37, "speed_km_per_s": 5.6, "lifetime_ps": 68, "percent_of_heat": 3.5}, {"branch": 3, "at": "q = (1/7, 0, 0)", "equivalent_wavevectors": 2, "frequency_cm-1": 49, "speed_km_per_s": 6.8, "lifetime_ps": 29, "percent_of_heat": 2.4}, {"branch": 2, "at": "q = (1/7, 0, −1/11)", "equivalent_wavevectors": 2, "frequency_cm-1": 27, "speed_km_per_s": 3.0, "lifetime_ps": 150, "percent_of_heat": 2.4}, {"branch": 1, "at": "q = (1/7, 1/5, −1/11)", "equivalent_wavevectors": 4, "frequency_cm-1": 36, "speed_km_per_s": 4.2, "lifetime_ps": 43, "percent_of_heat": 2.4}, {"branch": 1, "at": "q = (1/7, 0, 0)", "equivalent_wavevectors": 2, "frequency_cm-1": 24, "speed_km_per_s": 3.6, "lifetime_ps": 95, "percent_of_heat": 2.4}, {"branch": 1, "at": "q = (0, 1/5, 1/11)", "equivalent_wavevectors": 4, "frequency_cm-1": 22, "speed_km_per_s": 2.6, "lifetime_ps": 100, "percent_of_heat": 2.2}, {"branch": 2, "at": "q = (0, 0, 1/11)", "equivalent_wavevectors": 2, "frequency_cm-1": 24, "speed_km_per_s": 4.0, "lifetime_ps": 80, "percent_of_heat": 2.1}, {"branch": 2, "at": "q = (0, 1/5, 0)", "equivalent_wavevectors": 2, "frequency_cm-1": 29, "speed_km_per_s": 3.9, "lifetime_ps": 67, "percent_of_heat": 2.1}], "heat_capacity_weighted_anharmonic_linewidth_percent_of_frequency": 1.9, "cubic_forces_at_classical_thermal_displacements_percent_of_harmonic": 13, "four_phonon_percent_of_heat_carrying_phonons_scattering": 13, "tunnelling_percent_of_conductivity": 3}, "measured": ["The measured thermal conductivity of the lattice is 5.5 W/(m K), at room temperature, by steady-state thermoreflectance, on a polycrystal (Toher et al., arXiv:2303.02540, 2023).", "Defects scatter too, so a real sample's value tends to lie below a perfect crystal's.", "Measured: thermal conductivity 5.5 W/(m K) (polycrystal, 295 K, steady-state thermoreflectance).", "Measured: thermal conductivity 4.45 W/(m K) (295 K)."], "ground_state": {"method": "r²SCAN", "program": "dft", "energy_above_hull_meV_per_atom": 0, "magnetic_order": "antiferromagnetic", "kind_of_order_is_decided_in_this_method": false}, "notes_on_the_results": {"notes": ["The direction of the lowest principal value lies along b.", "The conductivity would be 17% higher without four-phonon scattering, and unchanged in the relaxation-time approximation.", "Our own correction for the longest sound waves, which phono3py's mesh samples poorly, gives 15% of the conductivity.", "The grains' walls are taken to scatter every phonon. The conductivity in grains includes 0.23 W/(m K) of tunnelling, which was calculated again with the walls' scattering added to the modes' widths. The values by axis within one grain include tunnelling.", "By the fitted force constants, the lowest optical mode at Γ is 89 cm⁻¹, moving the atoms mostly along c, with 95% of its kinetic energy on Yb; and the lowest mode of the waves that double the cell, at q = (1, 0, 1/2) ≡ (0, 1, 1/2), is 53 cm⁻¹, with 68% of its kinetic energy on Yb and 31% on O (15% on O3 and 14% on O1). A mode can be low because its atoms are heavy, so these shares needn't show which atom is held most loosely.", "The fitted force constants give no imaginary phonon.", "Its harmonic spectrum, by frozen waves, isn't settled, since shifts of the atoms by about 0.003 Å changed the energy or the moments by more than harmonic forces allow. So its stability isn't known, and the same may have spoilt the numbers here.", "The remaining notes are on the crystal's structure and ground state.", "The magnetic order is undecided, since the states that were compared may fill their orbitals differently."]}, "run_times": {"this_property": ["Drawing of randomly displaced supercells: 4 s on 4 vCPUs (Intel Xeon).", "r²SCAN single point, 68 runs (spin-polarised): from 45 s (66 atoms, 2×2×2 k-mesh) to 5.9 min (110 atoms, 2×2×2 k-mesh) on 16 vCPUs (AMD EPYC), summing to 2.6 h.", "PBEsol+U single point, 4 runs (22 atoms, spin-polarised): from 10 s (20 k-points, light settings) to 50 s (36 k-points) on 4 vCPUs (AMD EPYC), summing to 85 s.", "PBEsol+U single point (22 atoms, 144 k-points, spin-polarised): 37 s on 16 vCPUs (AMD EPYC).", "PBEsol+U search for the lowest filling of the orbitals, 2 runs (22 atoms, 12 k-points, spin-polarised, light settings): 12 s to 1.9 min each on 4 vCPUs (AMD EPYC).", "PBEsol+U relaxation (22 atoms, 36 k-points, spin-polarised, 7 steps): 48 s on 16 vCPUs (AMD EPYC).", "PBEsol+U single point with band energies, 2 runs (22 atoms, 144 k-points, spin-polarised): 25 s (bands at 15 k-points) and 38 s (bands at 86 k-points) on 16 vCPUs (AMD EPYC).", "PBEsol+U DFPT permittivity and Born charges with their ground state (22 atoms, 63 k-points, 128-point k-mesh for the field's response in a reduced basis, spin-polarised): 4.6 min on 16 vCPUs (AMD EPYC).", "phono3py and FourPhonon, phonon Boltzmann transport with three-phonon scattering and randomly sampled four-phonon processes, after a fit of force constants to given forces (11 atoms, 770 three-phonon q-points): 4.6 min on 16 vCPUs (AMD EPYC).", "Together these used 45 vCPU-hours."]}}